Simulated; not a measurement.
{"formula": "CaAuInGa", "space_group": "C2/m", "property": "electric field gradients and quadrupole couplings", "method": {"name": "r²SCAN", "program": "dft", "known_error": "These runs use's own PAW data, which differ from the ground state's."}, "notes": ["The gradients are for atoms at rest. Vzz is the tensor's principal value of largest size. A coupling is the size of eQVzz/h, for the isotope's tabulated quadrupole moment Q (Stone, IAEA, INDC(NDS)-0833, 2021).", "Spin–orbit coupling is left out, which can move the gradients at and beside Au and In. In our tests it moved some heavy elements' by next to nothing, and Bi's in Bi₂Se₃ by over half."], "caution": "Some of these results are doubtful; see the notes after them.", "values": {"sites": {"Ca": {"Vzz_1e21_V_per_m2": 1.83, "asymmetry": 0.67, "isotope": "43Ca", "quadrupole_coupling_size_MHz": 1.81, "highest_NQR_line_MHz": 0.368}, "Au": {"Vzz_1e21_V_per_m2": -8.33, "asymmetry": 0.94, "Vzz_axis": "along b", "isotope": "197Au", "quadrupole_coupling_size_MHz": 110, "highest_NQR_line_MHz": 62.7}, "In": {"Vzz_1e21_V_per_m2": -5.99, "asymmetry": 0.29, "isotope": "115In", "quadrupole_coupling_size_MHz": 112, "highest_NQR_line_MHz": 18.5}, "Ga": {"Vzz_1e21_V_per_m2": 3.25, "asymmetry": 0.26, "isotope": "69Ga", "quadrupole_coupling_size_MHz": 13.4, "highest_NQR_line_MHz": 6.8}}}, "structure": {"cell": {"a": 10.551, "b": 4.522, "c": 7.245, "beta": 92.28}, "sites": [["Ca", "4i", 0.0825, 0, 0.2734], ["Au", "4i", 0.2064, 0, 0.718], ["In", "4i", 0.3624, 0, 0.0521], ["Ga", "4i", 0.3763, 0, 0.4454]], "relaxed_in": "r²SCAN", "starting_structure": "a calculated one from the Open Quantum Materials Database"}, "ground_state": {"method": "r²SCAN", "program": "dft", "energy_above_hull_meV_per_atom": 1, "magnetic_order": "none"}, "notes_on_the_results": {"notes": ["By Löwdin's projections in the DFT code, Au's d orbitals hold 9.57 electrons, and dxy + dx²−y² − (dxz + dyz)/2 − dz² is +0.01, with z along the axis of Vzz. These counts move charge from anions to cations, so they compare only between sites with like neighbours, and to about 0.03 electron. A positive imbalance makes Vzz more positive, but uneven p orbitals, which aren't counted, often outweigh it.", "The gradient at Au is less sure than the known error says. Those of linear gold(I) were 11 to 38% too small, and those of square-planar gold(III) up to 1.9 mm/s off, most of all where the measured one is near zero.", "At Ca, In and Ga, a coarser mesh of k-points may change the gradient by up to a quarter, or by 0.04 × 10²¹ V/m² where it is small.", "Where the asymmetry is near 1, Vzz's sign and axis say little."]}, "run_times": {"this_property": ["r²SCAN single point with electric field gradients (8 atoms, 2,304 k-points): 43 s on 16 vCPUs (Intel Xeon).", "r²SCAN single point with electric field gradients on a coarser k-mesh as a check (8 atoms, 1,080 k-points): 2.1 min on 4 vCPUs (Intel Xeon).", "r²SCAN single point (8 atoms, 576 k-points): 14 s on 16 vCPUs (AMD EPYC).", "Together these used 23 vCPU-minutes."]}}